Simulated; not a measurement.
{"formula": "DyCuOSe", "space_group": "P4/nmm", "property": "effective masses", "method": {"name": "r²SCAN without spin–orbit coupling or phonons, as the bare bands' conductivity masses, averaged over each edge's carriers at 300 K", "program": "Our DFT code and BoltzTraP2 26.3.1", "known_error": "We have no test with 4f electrons in the core, and in our tests against HSE06 with spin–orbit coupling, r²SCAN's mean masses were 8% off for the electrons of 12 semiconductors and 13% off for the holes of nine, which were mostly too light."}, "notes": ["A carrier's mass is the harmonic mean over directions.", "The distance to the next band is the least at one k-point, among the states within 0.1 eV of the edge.", "Real 4f levels, which are left out, can lie within the gap, and then take the place of a band edge.", "The remaining notes are on the crystal's structure and ground state.", "Dy is calculated as trivalent, with its 4f electrons held in the core, so their moment and levels are left out. Its PAW file is pslibrary's, regenerated with an added f projector that was set by agreement with VASP.", "r²SCAN puts Cu's and Ag's filled d levels too high, so such a compound's gap is typically 0.6 to 1.1 eV too narrow, and can close."], "structure": {"origin_choice": 2, "cell": {"a": 3.861, "c": 8.726}, "sites": [["Dy", "2c", 0.25, 0.25, 0.3716], ["Cu", "2a", 0.75, 0.25, 0], ["O", "2b", 0.75, 0.25, 0.5], ["Se", "2c", 0.25, 0.25, 0.8177]], "relaxed_in": "r²SCAN", "starting_structure": "a calculated one from the Materials Project"}, "values": {"electron_mass_mₑ": 0.27, "electron_masses_by_direction_mₑ": {"in the ab plane": 0.24, "along c": 0.39}, "electron_density_of_states_mass_mₑ": 0.27, "effective_density_of_conduction_states_at_300_K_per_cm3": 3.5e+18, "conduction_bottom_at": "Γ", "distance_to_the_next_conduction_band_eV": 0.56, "hole_mass_mₑ": 0.83, "hole_masses_by_direction_mₑ": {"in the ab plane": 0.61, "along c": 2.9}, "hole_density_of_states_mass_mₑ": 2.5, "effective_density_of_valence_states_at_300_K_per_cm3": 9.7e+19, "valence_top_at": "Γ", "distance_to_the_next_valence_band_eV": 0.0}, "ground_state": {"method": "r²SCAN", "program": "our DFT code", "energy_above_hull_meV_per_atom": 10, "magnetic_order_without_4f_moments": "none"}, "notes_on_the_results": {"notes": ["Two bands meet at the valence top."]}, "run_times": {"this_property": ["Our DFT code, r²SCAN single point with band energies, 3 runs (8 atoms, 72 k-points): from 8 s (bands at 50 k-points) to 13 s (bands at 118 k-points) on 4 vCPUs (AMD EPYC), summing to 29 s.", "Our DFT code, r²SCAN single point with band energies, 4 runs (8 atoms, 72 k-points): from 4 s (bands at 320 k-points) to 10 s (bands at 253 k-points) on 16 vCPUs (AMD EPYC), summing to 32 s.", "BoltzTraP2, band interpolation and Boltzmann transport (8 atoms, 3 bands, 642 irreducible k-points): 21 s on 4 vCPUs (Intel Xeon).", "Together these used 12 vCPU-minutes."]}}